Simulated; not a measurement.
{"fragment": "CNH", "formula": "CHN", "face": "ε-TaN(10-11)", "about": "Part of a network of reactions for the thermal atomic layer deposition of TaN on itself. The slab was cut from the crystal at rev-vdW-DF2's lattice (a = 5.210, c = 2.913 Å), and is 9.2 Å thick, with its lowest 58% of atoms held and N outermost. In rev-vdW-DF2 it had the lowest surface energy of 12 endings with the film's own formula, of 4 low-index faces that aren't polar, each in its smallest cell. In rev-vdW-DF2's tests of this slab with Cl, CO and an adatom, a finer k-mesh than the energies' moved an energy of adsorption by up to 0.02 eV (0.7%), a wider cell (where the site was the same) by 0.006 eV (0.3%), and more held layers by 0.03 eV (1.1%), where the percentages are of those energies' mean size. Vibrations are taken on a rigid slab, so by the reduced mass the stretch of a bond to one of its N, other than H's, can be a quarter or more too low. The film is taken to be this form of the crystal, though it may grow in another, or be amorphous.", "method": "Plane-wave PAW DFT. rev-vdW-DF2 made the structures and vibrations, from starts that learned potentials proposed, and r²SCAN+rVV10, optB88-vdW and RPBE are single points on those structures. optB88-vdW is close kin to rev-vdW-DF2, so their agreement shows little, and RPBE has no dispersion, so it binds large fragments too weakly. A star marks what is adsorbed. Each fragment is alone in its cell on a clean face, where a film that grows is crowded and rough. Energies are electronic, with no zero-point energy unless they say so. The slab is Ta48N48, with its lowest 56 atoms held, in a cell of 1.12 nm² by 25 Å, with a dipole correction. Its k-mesh is 2×2 shifted for structures and 3×3 shifted for energies, which are extrapolated from a Gaussian smearing of 0.2 eV. Each energy had a search for lower electronic states. rev-vdW-DF2's also tested for a magnet, and the other methods have spin only where it found one. Free molecules and solids were relaxed in rev-vdW-DF2 too, in cells and meshes of their own, and each method has one cutoff for them and the slab. Atoms count as bonded within 1.22 times the sum of their covalent radii plus 0.1 Å, and hollows of different stacking aren't told apart. Wavenumbers are with the slab held still, so by the reduced mass the stretch of a bond to one of its atoms is too low, by up to about half where that atom is much the lighter.", "search": "The learned potential PET-MAD relaxed 40 starts, which were made by docking it at random sites. It then tried 16 changes to the lowest. Another learned potential relaxed 96 more starts. DFT relaxed 5 of the proposed structures.", "known_errors": ["Against 9 binding energies of H, O and small molecules on Ru, Rh and Ir, derived from measurements, the mean absolute error was 0.33 eV (29% of the mean size) in rev-vdW-DF2, 0.49 (43%) in r²SCAN+rVV10, 0.33 (29%) in optB88-vdW and 0.29 (25%) in RPBE. In rev-vdW-DF2, all of them were too strong. RPBE's error is mostly that of NH₃ and two alkanes, which it binds too weakly or not at all. In rev-vdW-DF2, 7 differences between them of over 0.2 eV (0.61 on average) were 25% off, and 100% had the right sign. So rev-vdW-DF2 missed our pass mark (0.2 eV and 25%, with differences under 50% off and 85% right in sign). Trends between faces are barely tested. No measured case had a halogen, a precursor or a large ligand, or was on Mo or a compound.", "A random 75 early fragments were searched again, about three times as hard and from another seed. In rev-vdW-DF2 that found a state over 0.1 eV lower (3% of a mean formation energy) in 6 of them, by at most 0.8 eV. The larger ones among them had had about 50 to 65 starts on PET-MAD, where later ones have 112."], "formation_energy_eV": {"reaction": "CH4(g) + NH3(g) → CNH* + 3 H2(g)", "rev-vdW-DF2": 0.58, "r²SCAN+rVV10": 0.68, "optB88-vdW": 0.54, "RPBE": 1.43, "range": "0.89 eV, 110% of their mean size (0.14 eV without RPBE)", "signs": "agree"}, "in_rev-vdW-DF2": {"bonded": "C to 3 Ta; N to 2 Ta", "bonds_to_the_slab_Å": {"C1–Ta(s)": [2.15, 2.27, 2.4], "N2–Ta(s)": [2.18, 2.22]}, "own_bonds_Å": {"C1–N2": 1.43, "N2–H3": 1.03}, "bader_charge_e": -1.43, "bader_charges_e": {"C1": -0.56, "N2": -1.25, "H3": 0.38}, "work_function_eV": {"clean": 4.28, "with_it": 4.3}, "d_band_centre_of_the_bonded_atoms_when_clean_eV": 0.9, "largest_move_of_a_slab_atom_Å": 0.22, "wavenumbers_cm-1": "269 356 432 505 563 685 997 1167 3311", "poses_and_their_eV_above_it_on_the_structures_mesh": [["C to 3 Ta; N to 2 Ta", 0.0], ["C to 3 Ta; N to 2 Ta", 0.06], ["C to 3 Ta; N to 2 Ta", 0.21], ["C to 2 Ta; N to 1 Ta", 0.42]], "structure_Å": "C1 0.00 0.00 0.39; N2 0.87 1.11 0.65; H3 1.60 0.96 1.36; Ta(s) 1.73 0.31 -1.24; Ta(s) -1.74 0.28 -0.83; Ta(s) 0.41 -2.07 -0.44; Ta(s) 0.41 2.90 -0.50"}, "run_times": ["a search for a fragment's poses with the learned potential PET-MAD (99 atoms): 421 s on 16 vCPUs (Intel Xeon).", "relaxations with a learned potential, and not DFT (99 atoms): 17 s on one shared H100.", "rev-vdW-DF2 relaxation of a slab, 6 runs (96 to 99 atoms): 72 to 534 s each on 16 vCPUs (AMD EPYC, Intel Xeon).", "rev-vdW-DF2 single point on a slab, with a search for lower electronic states, 3 runs (96 to 99 atoms): 51 to 1,081 s each on 16 vCPUs (Intel Xeon).", "r²SCAN+rVV10 single point on a slab, with a search for lower electronic states, 2 runs (96 to 99 atoms): 208 to 514 s each on 16 vCPUs (AMD EPYC, Intel Xeon).", "optB88-vdW single point on a slab, with a search for lower electronic states, 2 runs (96 to 99 atoms): 78 to 114 s each on 16 vCPUs (AMD EPYC).", "RPBE single point on a slab, with a search for lower electronic states, 2 runs (96 to 99 atoms): 153 to 231 s each on 16 vCPUs (Intel Xeon).", "rev-vdW-DF2 force constants of an adsorbate by finite differences in the DFT code (99 atoms): 1,804 s on 16 vCPUs (Intel Xeon)."]}